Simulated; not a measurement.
{"formula": "Na2LiSnBr6", "space_group": "R3", "property": "band gap", "method": {"name": "HSE06, without phonons or spin–orbit coupling, but for the values that name the coupling", "program": "dft", "known_error": "We have no test on such magnets, and in our tests on 44 magnetic insulators of 3d metals HSE06 missed the measured gap by 0.7 eV on average."}, "notes": ["Whether the gap is direct is judged in the zone of the magnetic cell, which is twice as large as the crystal's primitive cell and folds its bands.", "That is with the moments along c, and is only an estimate, since a magnet's band edges may be other states in the two methods.", "The remaining notes are on the crystal's structure and ground state.", "r²SCAN+rVV10 can choose the wrong magnetic order, or give one to a crystal that really has none."], "caution": "The crystal's structure or ground state is in some doubt; see the notes after the results.", "values": {"band_gap_eV": 0.79, "gap_type": "indirect", "least_direct_gap_eV": 0.88, "band_gap_with_spin_orbit_eV": 0.78, "sizes_of_the_largest_moments_within_atomic_spheres_μB": {"Sn": 0.25}}, "structure": {"cell": {"a": 6.988, "c": 20.647}, "sites": [["Na", "3a", 0, 0, 0], ["Na", "3a", 0, 0, 0.4972], ["Li", "3a", 0, 0, 0.6697], ["Sn", "3a", 0, 0, 0.3221], ["Br", "9b", 0.0042, 0.3574, 0.0716], ["Br", "9b", 0.0073, 0.6688, 0.2508]], "relaxed_in": "r²SCAN+rVV10", "starting_structure": "a calculated one from the Alexandria database"}, "ground_state": {"method": "r²SCAN+rVV10", "program": "dft", "energy_above_hull_meV_per_atom": 63, "band_gap_eV": 0.33, "band_gap_with_spin_orbit_eV": 0.32, "magnetic_order": "antiferromagnetic"}, "notes_on_the_results": {"notes": ["The gap with spin–orbit coupling is HSE06's, less the 0.01 eV that the coupling takes from the gap in r²SCAN+rVV10 on this structure.", "The remaining notes are on the crystal's structure and ground state.", "By the formula's charges, its Sn has a partly filled s shell, so in the real crystal those ions may split into two valences, and have no moments. In our tests the lowest forms of BaBiO₃, SrBiO₃ and BiO₂ had two Bi sites and no moments."]}, "run_times": {"this_property": ["HSE06 single point with band energies (20 atoms, 16 k-points, bands at 5 k-points, spin-polarised): 2.4 min on 16 vCPUs (Intel Xeon)."]}}